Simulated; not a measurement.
{"formula": "SrLa2Se4", "space_group": "I-42d", "property": "lattice thermal conductivity", "of": {"temperature_K": 300}, "method": {"name": "the phonons' Boltzmann equation with three-phonon, four-phonon and isotope scattering, and wave-like tunnelling between branches, on forces from r²SCAN+rVV10", "program": "The DFT code, phono3py 4.13 and FourPhonon 1.3, with our own scripts for the force constants", "known_error": "In our test of r²SCAN near 300 K on 44 crystals that are bonded in three dimensions, it lay typically 13% above single crystals' measured values and 50% above polycrystals', and one in ten was off by a factor of 2."}, "notes": ["The crystal is taken as perfectly ordered, and any mixing of its elements on one kind of site, as in a solid solution, would usually lower the conductivity, and greatly if their masses differ widely.", "The conductivity is a mean over directions, for the perfect lattice as it is at 0 K, whether or not that survives to this temperature.", "The force constants were fitted to the forces in 100 randomly displaced supercells, with Born charges found by perturbation theory with r²SCAN.", "The strongest bonds set the cubic forces' share, which says little of a loosely held atom.", "The carriers' medians are weighted by the heat that each mode carries, and that of the free path needn't be the product of the other two. These medians follow whichever modes still carry the heat, so more scattering can raise them.", "Branches are counted from the lowest at each wavevector.", "The phonons' mesh has 686 wavevectors, and a listed mode's share of the heat is that of all its equivalent wavevectors together. The modes nearest Γ also stand for the longer waves that the mesh misses, so their shares, and those of the lowest frequencies, depend on the mesh.", "Tunnelling between branches is in the conductivity, and is left out of the shares of the heat and of the medians.", "Wavevectors q are in the reciprocal axes of the conventional cell.", "The remaining notes are on the crystal's structure and ground state.", "The gap in r²SCAN+rVV10 is typically 20 to 30% too narrow, by our tests."], "caution": "The crystal's structure or ground state is in some doubt; see the notes after the results.", "values": {"conductivity_W_per_m_K": 1.8, "conductivity_by_axis_W_per_m_K": {"a": 1.8, "b": 1.8, "c": 1.8}, "isotopically_pure_conductivity_W_per_m_K": 1.8, "conductivity_in_100_nm_grains_W_per_m_K": 1.5, "conductivity_by_axis_within_one_100_nm_grain_W_per_m_K": {"a": 1.4, "b": 1.4, "c": 1.5}, "frequency_below_which_heat_is_carried_in_100_nm_grains_cm-1": {"50%": 55, "90%": 137}, "percent_of_heat_by_the_lowest_three_branches_in_100_nm_grains": 57, "lattice_thermal_diffusivity_mm2_per_s": 1.2, "isochoric_heat_capacity_MJ_per_m3_K": 1.48, "heat_carriers": {"median_free_path_nm": 13, "median_speed_km_per_s": 2.1, "median_lifetime_ps": 6.2, "percent_of_heat_capacity_that_carries_half_the_heat": 1.7}, "frequency_below_which_heat_is_carried_cm-1": {"50%": 49, "90%": 132}, "percent_of_heat_by_frequency_cm-1": {"0 to 20": 13, "20 to 40": 28, "40 to 60": 20, "60 to 80": 10, "80 to 100": 9, "100 to 120": 7, "120 to 140": 6, "140 to 160": 4, "over 160": 3}, "percent_of_heat_by_branch": {"1": 23, "2": 20, "3": 22, "4": 2, "5": 2, "6": 1, "7 to 42": 30}, "modes_that_carry_the_most_heat": [{"branch": 3, "at": "q = (1/7, 0, 1/7)", "equivalent_wavevectors": 8, "frequency_cm-1": 31, "speed_km_per_s": 4.1, "lifetime_ps": 14, "percent_of_heat": 3.1}, {"branch": 2, "at": "q = (1/7, 0, 0)", "equivalent_wavevectors": 4, "frequency_cm-1": 12, "speed_km_per_s": 2.2, "lifetime_ps": 78, "percent_of_heat": 2.8}, {"branch": 3, "at": "q = (1/7, 0, 0)", "equivalent_wavevectors": 4, "frequency_cm-1": 23, "speed_km_per_s": 4.4, "lifetime_ps": 19, "percent_of_heat": 2.8}, {"branch": 1, "at": "q = (1/7, 0, 0)", "equivalent_wavevectors": 4, "frequency_cm-1": 11, "speed_km_per_s": 2.1, "lifetime_ps": 70, "percent_of_heat": 2.4}, {"branch": 1, "at": "q = (1/7, 0, 1/7)", "equivalent_wavevectors": 8, "frequency_cm-1": 16, "speed_km_per_s": 2.1, "lifetime_ps": 37, "percent_of_heat": 2.2}, {"branch": 3, "at": "q = (1/7, 1/7, 1/7)", "equivalent_wavevectors": 8, "frequency_cm-1": 37, "speed_km_per_s": 3.9, "lifetime_ps": 12, "percent_of_heat": 2.1}, {"branch": 3, "at": "q = (2/7, 1/7, 1/7)", "equivalent_wavevectors": 16, "frequency_cm-1": 52, "speed_km_per_s": 3.8, "lifetime_ps": 6.2, "percent_of_heat": 1.7}, {"branch": 2, "at": "q = (1/7, 0, 1/7)", "equivalent_wavevectors": 8, "frequency_cm-1": 20, "speed_km_per_s": 2.6, "lifetime_ps": 17, "percent_of_heat": 1.5}], "heat_capacity_weighted_anharmonic_linewidth_percent_of_frequency": 1.3, "cubic_forces_at_classical_thermal_displacements_percent_of_harmonic": 16, "four_phonon_percent_of_heat_carrying_phonons_scattering": 7, "tunnelling_percent_of_conductivity": 12}, "structure": {"cell": {"a": 9.128, "c": 9.099}, "sites": [["Sr", "4a", 0, 0, 0], ["La", "8d", 0.3712, 0.25, 0.125], ["Se", "16e", 0.0751, 0.1743, 0.3056]], "relaxed_in": "r²SCAN+rVV10", "starting_structure": "a calculated one from the Materials Project"}, "ground_state": {"method": "r²SCAN+rVV10", "program": "dft", "energy_above_hull_meV_per_atom": 0, "magnetic_order": "none"}, "notes_on_the_results": {"notes": ["The conductivity would be 7% higher without four-phonon scattering, and 1% higher in the relaxation-time approximation.", "Our own correction for the longest sound waves, which phono3py's mesh samples poorly, gives 9% of the conductivity.", "The grains' walls are taken to scatter every phonon. The conductivity in grains includes 0.22 W/(m K) of tunnelling, which was calculated again with the walls' scattering added to the modes' widths. The values by axis within one grain include tunnelling.", "Tunnelling isn't calculated again for the mean values without four-phonon scattering and with one isotope of each element, but is held at 0.22 W/(m K).", "By the fitted force constants, the lowest optical mode at Γ is 76 cm⁻¹, moving the atoms mostly perpendicular to c, with 99% of its kinetic energy on La; and the lowest mode of the waves that double the cell, at q = (1/2, 0, 1/2), is 50 cm⁻¹, moving the atoms mostly perpendicular to c, with 54% of its kinetic energy on La and 41% on Se. A mode can be low because its atoms are heavy, so these shares needn't show which atom is held most loosely.", "A separate calculation of its harmonic spectrum, by frozen waves, found no imaginary mode at its own wavevectors.", "The remaining notes are on the crystal's structure and ground state.", "Learned potentials relaxed some other structures of this formula and put them higher, and DFT didn't calculate them, so one may still be lower."]}, "run_times": {"this_property": ["Drawing of randomly displaced supercells: 2 s on 4 vCPUs (AMD EPYC).", "r²SCAN+rVV10 single point, 104 runs: from 10 s (42 atoms, 4 k-points) to 67 s (70 atoms, 12 k-points) on 16 vCPUs, summing to 42 min.", "r²SCAN DFPT permittivity and Born charges with their ground state (14 atoms, 45 k-points, further k-points of its own for the field's response): 33 s on 16 vCPUs (Intel Xeon).", "phono3py and FourPhonon, phonon Boltzmann transport with three-phonon scattering and randomly sampled four-phonon processes, after a fit of force constants to given forces (14 atoms, 686 three-phonon q-points): 3.8 min on 16 vCPUs (Intel Xeon).", "Together these used 12 vCPU-hours."]}}